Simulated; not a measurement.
{"formula": "Sc2HfSe4", "space_group": "C2/m", "property": "electric field gradients and quadrupole couplings", "method": {"name": "r²SCAN", "program": "dft", "known_error": "In our tests on 74 crystals, 83 quadrupole couplings of various elements lay typically 10% from the measured ones, and within 25% four times in five, though small ones can be far off."}, "notes": ["The gradients are for atoms at rest. Vzz is the tensor's principal value of largest size. A coupling is the size of eQVzz/h, for the isotope's tabulated quadrupole moment Q (Stone, IAEA, INDC(NDS)-0833, 2021). A site's number counts its element's sites in the structure's order.", "Spin–orbit coupling is left out, which can move the gradients at and beside Hf. In our tests it moved some heavy elements' by next to nothing, and Bi's in Bi₂Se₃ by over half."], "caution": "Some of these results are doubtful; see the notes after them.", "values": {"sites": {"Sc": {"Vzz_1e21_V_per_m2": -2.15, "asymmetry": 0.01, "Vzz_axis": "at 53° to its shortest bond (to Se)", "isotope": "45Sc", "quadrupole_coupling_size_MHz": 11.4, "highest_NQR_line_MHz": 2.45}, "Hf": {"Vzz_1e21_V_per_m2": -19.5, "asymmetry": 0.59, "isotope": "177Hf", "quadrupole_coupling_size_MHz": 1592, "highest_NQR_line_MHz": 329}, "Se1": {"Vzz_1e21_V_per_m2": -3.41, "asymmetry": 0.83}, "Se2": {"Vzz_1e21_V_per_m2": -5.64, "asymmetry": 0.12}}}, "structure": {"cell": {"a": 14.049, "b": 3.853, "c": 6.77, "beta": 118.56}, "sites": [["Sc", "4i", 0.2549, 0, 0.236], ["Hf", "2a", 0, 0, 0], ["Se", "4i", 0.1192, 0, 0.7898], ["Se", "4i", 0.3728, 0, 0.7095]], "relaxed_in": "r²SCAN", "starting_structure": "a calculated one from the Alexandria database"}, "ground_state": {"method": "r²SCAN", "program": "dft", "energy_above_hull_meV_per_atom": 52, "magnetic_order": "none"}, "notes_on_the_results": {"notes": ["At Hf, Se1 and Se2, a coarser mesh of k-points may change the gradient by up to a quarter, or by 0.04 × 10²¹ V/m² where it is small.", "Where the asymmetry is near 1, Vzz's sign and axis say little."]}, "run_times": {"this_property": ["r²SCAN single point with electric field gradients, 2 runs (7 atoms): 18 s (1,296 k-points) and 28 s (2,592 k-points) on 16 vCPUs (AMD EPYC)."]}}